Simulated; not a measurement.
{"formula": "AgSeF6", "space_group": "Fm-3m", "property": "magnetic ground state among collinear orders", "method": {"name": "r²SCAN", "program": "dft", "known_error": "On oxides and halides that come out as metals without a U in our tests, it told rightly whether a magnet has a net moment or is an antiferromagnet in 25 of 44, and gave moments to 32 of 38 that have no magnetic order. Its competing phases and elements may have used any of our builds. Put on one zero, their energies agreed within 0.13 meV per atom in nine of ten, but about one magnetic run in fifty ended in another state."}, "caution": "Some of these results are doubtful; see the notes after them.", "structure": {"cell": {"a": 8.29}, "sites": [["Ag", "4a", 0, 0, 0], ["Se", "4b", 0.5, 0.5, 0.5], ["F", "24e", 0.2751, 0, 0]], "relaxed_in": "r²SCAN", "starting_structure": "a calculated one from the Open Quantum Materials Database"}, "values": {"magnetic_order": "none", "kind_of_order_is_decided_in_this_method": true, "net_moment_μB_per_formula_unit": 0.0}, "ground_state": {"method": "r²SCAN", "program": "dft", "energy_above_hull_meV_per_atom": 74}, "notes_on_the_results": {"notes": ["The crystal's relaxation began in space group P-1 with 8 atoms in the primitive cell, and ended within 0.03 Å of the higher symmetry of space group Fm-3m.", "No lower state came from starting with parallel or opposed spins.", "In our runs, under 1% of the halogen-rich crystals that began from a measured structure were metals without moments. So the real crystal may distort, split its valences or take moments, and have a gap, though HSE06 seldom opened one in such a metal's own structure."]}}